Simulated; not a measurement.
{"series": "Core levels after a step on hydroxylated α-Al₂O₃(0001), with 15.3 bridging OH per nm²: BCl₃ loses one Cl after another, the first as it arrives from the gas", "what_changes": "the number of ligands already lost", "about": "These values are gathered from the members' own records, and the series may have further members that aren't given here. A pair of members is compared in the methods that have both. The methods disagree on it if two put it in opposite orders, each by more than any stated margin, and it's otherwise too close to tell if one is within that margin. Signs are counted likewise. A percentage is null where the mean size is within the margin. Agreement between methods doesn't show that they're right.", "quantities": [{"quantity": "B 1s binding energy from the clean face's vacuum level, in eV", "methods_and_checks": ["Plane-wave PAW DFT in VASP 6.6.1, as the difference of total energies with and without a core hole, corrected on a surface for the hole's periodic images. Each functional takes the same structure, which r²SCAN+rVV10 in our DFT code relaxed, mostly from a learned potential's proposal. Each element's binding energies are tied to one measured line, so the functionals' agreement on their size shows little, and it's their changes between members that test them. The runs have a frozen core, and on our test molecules r²SCAN's 2p shifts of Al, Si, P and S were on average 6 to 7% larger than all-electron PySCF's, by up to 0.6 eV, and some metals' were off by as large a share or more. A small shift whose initial- and final-state parts nearly cancel can be off by a larger one. A member with unlike atoms of an element gives the sort that its note names. Unless the quantity names an element, that atom can be of another element from one member to the next, as the one that binds comes first. Outside metals each face has its own zero, its vacuum level, so a change of binding energy between faces includes that of their potentials, and spectra wouldn't show it as it stands. Members can differ in their site and coverage, and their own records have the known errors."], "members": [{"member": "0", "note": "1s of B in BCl2, bonded to 2 Cl, and to O of the surface; its own record has a doubt; its sort is unchecked against measurements. Its energy was slow to settle, probably as electrons drifted into a level that the hole pulls down, so every functional's value may include some or all of that transfer.", "r²SCAN": 197.56, "HSE06": 197.52, "PBEsol": 197.51}, {"member": "1", "note": "1s of B in BCl, bonded to Cl, and to 3 O of the surface; its sort is unchecked against measurements", "r²SCAN": 196.65, "HSE06": 196.56, "PBEsol": 196.64}, {"member": "2", "note": "1s of B, bonded to 3 O of the surface; its sort is unchecked against measurements", "r²SCAN": 196.24, "HSE06": 196.13, "PBEsol": 196.21}], "agreement": {"margin": 0.1, "all methods": {"on_each_member's_sign": {"agree": 3, "disagree": 0}, "on_each_pair's_order": {"agree": 3, "disagree": 0}}, "HSE06 against r²SCAN": {"on_each_member's_sign": {"agree": 3, "disagree": 0}, "on_each_pair's_order": {"agree": 3, "disagree": 0}, "mean_difference": -0.08, "mean_absolute_difference_as_percent_of_the_mean_size": 0.0, "mean_absolute_difference_in_changes_between_members_as_percent_of_their_mean_size": 5.3}, "PBEsol against r²SCAN": {"on_each_member's_sign": {"agree": 3, "disagree": 0}, "on_each_pair's_order": {"agree": 3, "disagree": 0}, "mean_difference": -0.03, "mean_absolute_difference_as_percent_of_the_mean_size": 0.0, "mean_absolute_difference_in_changes_between_members_as_percent_of_their_mean_size": 3.0}}}, {"quantity": "Cl 2p3/2 binding energy from the clean face's vacuum level, in eV", "methods_and_checks": ["Plane-wave PAW DFT in VASP 6.6.1, as the difference of total energies with and without a core hole, corrected on a surface for the hole's periodic images. Each functional takes the same structure, which r²SCAN+rVV10 in our DFT code relaxed, mostly from a learned potential's proposal. Each element's binding energies are tied to one measured line, so the functionals' agreement on their size shows little, and it's their changes between members that test them. The runs have a frozen core, and on our test molecules r²SCAN's 2p shifts of Al, Si, P and S were on average 6 to 7% larger than all-electron PySCF's, by up to 0.6 eV, and some metals' were off by as large a share or more. A small shift whose initial- and final-state parts nearly cancel can be off by a larger one. A member with unlike atoms of an element gives the sort that its note names. Unless the quantity names an element, that atom can be of another element from one member to the next, as the one that binds comes first. Outside metals each face has its own zero, its vacuum level, so a change of binding energy between faces includes that of their potentials, and spectra wouldn't show it as it stands. Members can differ in their site and coverage, and their own records have the known errors."], "members": [{"member": "0", "note": "2p3/2 of Cl in BCl2, bonded to B; its own record has a doubt; its sort is unchecked against measurements", "r²SCAN": 204.83, "HSE06": 204.81, "PBEsol": 204.81}, {"member": "1", "note": "2p3/2 of Cl in BCl, bonded to B; its sort is unchecked against measurements", "r²SCAN": 202.51, "HSE06": 202.48, "PBEsol": 202.56}], "agreement": {"margin": 0.1, "all methods": {"on_each_member's_sign": {"agree": 2, "disagree": 0}, "on_each_pair's_order": {"agree": 1, "disagree": 0}}, "HSE06 against r²SCAN": {"on_each_member's_sign": {"agree": 2, "disagree": 0}, "on_each_pair's_order": {"agree": 1, "disagree": 0}, "mean_difference": -0.025, "mean_absolute_difference_as_percent_of_the_mean_size": 0.0, "mean_absolute_difference_in_changes_between_members_as_percent_of_their_mean_size": 0.4}, "PBEsol against r²SCAN": {"on_each_member's_sign": {"agree": 2, "disagree": 0}, "on_each_pair's_order": {"agree": 1, "disagree": 0}, "mean_difference": 0.015, "mean_absolute_difference_as_percent_of_the_mean_size": 0.0, "mean_absolute_difference_in_changes_between_members_as_percent_of_their_mean_size": 3.0}}}, {"quantity": "shift from the substrate's own line, of a surface atom that the species has changed, in eV", "methods_and_checks": ["Plane-wave PAW DFT in VASP 6.6.1, as the difference of total energies with and without a core hole, corrected on a surface for the hole's periodic images. Each functional takes the same structure, which r²SCAN+rVV10 in our DFT code relaxed, mostly from a learned potential's proposal. Each element's binding energies are tied to one measured line, so the functionals' agreement on their size shows little, and it's their changes between members that test them. The runs have a frozen core, and on our test molecules r²SCAN's 2p shifts of Al, Si, P and S were on average 6 to 7% larger than all-electron PySCF's, by up to 0.6 eV, and some metals' were off by as large a share or more. A small shift whose initial- and final-state parts nearly cancel can be off by a larger one. A member with unlike atoms of an element gives the sort that its note names. Unless the quantity names an element, that atom can be of another element from one member to the next, as the one that binds comes first. Outside metals each face has its own zero, its vacuum level, so a change of binding energy between faces includes that of their potentials, and spectra wouldn't show it as it stands. Members can differ in their site and coverage, and their own records have the known errors."], "members": [{"member": "0", "note": "1s of surface O bonded to Al, and to B of the species; its own record has a doubt; its sort is unchecked against measurements", "r²SCAN": 1.94, "HSE06": 1.94, "PBEsol": 1.9}, {"member": "1", "note": "1s of surface O bonded to 2 Al, and to B of the species; its sort is unchecked against measurements", "r²SCAN": 0.6, "HSE06": 0.61, "PBEsol": 0.59}, {"member": "2", "note": "1s of surface O bonded to 2 Al, and to B of the species; its sort is unchecked against measurements", "r²SCAN": 0.96, "HSE06": 0.97, "PBEsol": 0.93}], "agreement": {"margin": 0.1, "all methods": {"on_each_member's_sign": {"agree": 3, "disagree": 0}, "on_each_pair's_order": {"agree": 3, "disagree": 0}}, "HSE06 against r²SCAN": {"on_each_member's_sign": {"agree": 3, "disagree": 0}, "on_each_pair's_order": {"agree": 3, "disagree": 0}, "mean_difference": 0.00667, "mean_absolute_difference_as_percent_of_the_mean_size": 0.6, "mean_absolute_difference_in_changes_between_members_as_percent_of_their_mean_size": 0.7}, "PBEsol against r²SCAN": {"on_each_member's_sign": {"agree": 3, "disagree": 0}, "on_each_pair's_order": {"agree": 3, "disagree": 0}, "mean_difference": -0.0267, "mean_absolute_difference_as_percent_of_the_mean_size": 2.3, "mean_absolute_difference_in_changes_between_members_as_percent_of_their_mean_size": 2.2}}}]}